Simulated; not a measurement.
{"material": "amorphous Zr₀.₇Al₀.₃O₁.₅₉N₀.₁₈ on GaN", "family": "amorphous insulators on GaN and silicon carbide", "design": {"channel": "GaN", "host": "Zr", "guest": "Al", "share": 0.3, "nitrogen": 0.1}, "what": "one cell of amorphous Zr₀.₇Al₀.₃O₁.₅₉N₀.₁₈", "formula": "Al12Zr28N8O62", "method": "Quenched from the melt with the learned potential PET-MAD, which also gave the vibrations, and relaxed with its cell in r²SCAN (our DFT code). The gap with vibrations is from one snapshot, so its difference from the gap at rest is noisy. A gap is at Γ. It passes over one filled level for every 20 anions, and up to as many empty ones that are spread over fewer than ten atoms. The optical permittivity is from r²SCAN in VASP.", "check_against_measurements": {"summary": "Barriers for holes were compared with 18 photoemission values from three groups, mostly of simple oxides on GaN. A change of insulator within one group's values was 0.63 eV off, against 1.03 eV for predicting no change, but among the metal oxides alone it was hardly better than predicting no change. Barriers for electrons failed the same check (1.6 eV off, no better than no change), and oxynitrides, the interface's own dipole and the other properties are unchecked.", "properties": {"barrier for holes": {"bar": "missed, with an error in a change of 0.63 eV, where 0.5 was allowed and predicting no change gives 1.03", "least_change_taken_as_resolved": "0.65 eV"}}, "failed": {"barrier for electrons": "an error in a change of 1.63 eV, against a bar of 0.50 and 1.60 for predicting no change"}}, "known_limit": "Against 12 measured cases on GaN and SiC, ten of this method's conduction edges were within about 0.8 eV, as often high as low. MgO's was about 3 eV too low, and that of an oxide of Al and Ti 1.5 eV too high. So a change in the barrier for electrons between insulators was no better than predicting none.", "caveats": ["By our own rule, a cell is partly crystallised if its cations' strongest Bragg peak is over half a perfect crystal's. Glassy ones have 0.15 to 0.4 of it, and some lie between.", "The hybrid's gaps of these glasses can miss those of real films by about 2 eV either way. Silica's is 9.9 eV against a measured 8.9 (Afanas'ev and Stesmans, 2000), and MgO's barriers on GaN are 2.3 eV for holes and 0.1 for electrons, against a measured 1.2 and 2.8 (Supardan and colleagues, 2019)."], "quench_ps": 13.8, "partly_crystallised": false, "density_g_cm3": 4.766, "optical_permittivity_zz": 4.311, "gap_ev": {"r2scan": 3.764, "hse06": 4.671, "dielectric_dependent_pbe0": 5.272, "dielectric_dependent_pbe0_with_vibrations": 5.043}, "cations": {"Al": {"anions_around": 4.417, "median_bond_angstrom": 1.807}, "Zr": {"anions_around": 6.393, "median_bond_angstrom": 2.146}}, "largest_force_left_ev_angstrom": 0.053, "structure_from_learned_potential": {"lattice_angstrom": [[11.197, 0.0, 0.0], [0.0, 11.197, 0.0], [0.0, 0.0, 11.197]], "sites_fractional": [["O", 0.2878, 0.6051, 0.7293], ["Zr", 0.0662, 0.7535, 0.344], ["O", 0.2174, 0.7574, 0.9333], ["N", 0.2643, 0.3829, 0.6764], ["O", 0.9827, 0.3194, 0.0081], ["Zr", 0.7589, 0.8844, 0.7327], ["Zr", 0.3735, 0.2617, 0.7707], ["Zr", 0.4993, 0.8147, 0.5998], ["Zr", 0.3862, 0.2199, 0.1255], ["O", 0.762, 0.2592, 0.02], ["Zr", 0.5332, 0.5848, 0.4041], ["O", 0.025, 0.9388, 0.2911], ["N", 0.515, 0.4038, 0.7545], ["O", 0.4409, 0.8283, 0.9575], ["O", 0.3677, 0.8502, 0.73], ["O", 0.4049, 0.8543, 0.2171], ["Al", 0.3901, 0.5039, 0.6483], ["O", 0.927, 0.0529, 0.0744], ["O", 0.7831, 0.0201, 0.8836], ["O", 0.188, 0.2079, 0.1151], ["Al", 0.3527, 0.5415, 0.134], ["Al", 0.5904, 0.7672, 0.9232], ["Zr", 0.9909, 0.7257, 0.6694], ["O", 0.1582, 0.9766, 0.0521], ["O", 0.8023, 0.7028, 0.6937], ["O", 0.2981, 0.1377, 0.2976], ["O", 0.1598, 0.7751, 0.168], ["Zr", 0.7352, 0.3915, 0.4021], ["N", 0.2892, 0.2847, 0.9316], ["O", 0.934, 0.5516, 0.0391], ["Zr", 0.4314, 0.1218, 0.4248], ["Al", 0.1681, 0.4966, 0.747], ["O", 0.1316, 0.4961, 0.8974], ["O", 0.0977, 0.3801, 0.2382], ["O", 0.9043, 0.6877, 0.281], ["Zr", 0.8892, 0.1742, 0.9295], ["N", 0.706, 0.5754, 0.4803], ["Al", 0.8509, 0.4049, 0.0718], ["N", 0.7231, 0.3666, 0.5925], ["O", 0.5713, 0.1642, 0.5405], ["Al", 0.1979, 0.277, 0.5701], ["O", 0.6816, 0.0362, 0.1437], ["O", 0.4034, 0.9639, 0.5368], ["O", 0.6683, 0.8586, 0.5612], ["Zr", 0.2444, 0.4774, 0.3528], ["Zr", 0.7079, 0.0431, 0.4603], ["Al", 0.3387, 0.7703, 0.3342], ["Al", 0.1711, 0.231, 0.277], ["N", 0.8505, 0.2335, 0.7498], ["O", 0.3774, 0.4977, 0.484], ["O", 0.934, 0.9113, 0.7028], ["Zr", 0.2987, 0.8634, 0.0689], ["O", 0.3282, 0.3912, 0.1863], ["Zr", 0.4459, 0.9904, 0.8543], ["Zr", 0.6762, 0.217, 0.1798], ["O", 0.6388, 0.8196, 0.0709], ["O", 0.5074, 0.1966, 0.2567], ["O", 0.9211, 0.3848, 0.4522], ["O", 0.6265, 0.7108, 0.2973], ["O", 0.8204, 0.4881, 0.7683], ["O", 0.6217, 0.6223, 0.8554], ["O", 0.1029, 0.0339, 0.5383], ["O", 0.9491, 0.8221, 0.0656], ["Zr", 0.1927, 0.1174, 0.9388], ["Al", 0.0178, 0.0469, 0.4025], ["O", 0.5802, 0.8714, 0.7869], ["N", 0.2918, 0.0669, 0.7898], ["O", 0.0435, 0.1092, 0.8386], ["O", 0.1986, 0.5569, 0.1039], ["O", 0.9532, 0.7659, 0.4941], ["Zr", 0.8216, 0.6144, 0.8953], ["O", 0.2182, 0.8254, 0.4109], ["Al", 0.2587, 0.7488, 0.7824], ["Zr", 0.7892, 0.7297, 0.3994], ["O", 0.5479, 0.9977, 0.3692], ["O", 0.7627, 0.7925, 0.9007], ["Zr", 0.949, 0.0925, 0.6617], ["O", 0.5342, 0.3004, 0.0517], ["O", 0.375, 0.0472, 0.0213], ["O", 0.7219, 0.1971, 0.361], ["O", 0.7536, 0.9029, 0.3393], ["Zr", 0.6652, 0.2221, 0.6924], ["O", 0.365, 0.6169, 0.2735], ["O", 0.0296, 0.1816, 0.3241], ["Zr", 0.151, 0.3861, 0.0409], ["O", 0.987, 0.6925, 0.8546], ["Zr", 0.672, 0.5368, 0.6643], ["O", 0.0376, 0.5356, 0.6614], ["O", 0.7451, 0.0565, 0.6489], ["O", 0.5091, 0.6246, 0.6225], ["O", 0.7283, 0.4851, 0.0017], ["O", 0.3114, 0.1654, 0.5758], ["Zr", 0.5617, 0.4508, 0.9422], ["Zr", 0.7945, 0.9242, 0.0329], ["Zr", 0.5966, 0.8792, 0.2381], ["Al", 0.0286, 0.9428, 0.1337], ["O", 0.2081, 0.3144, 0.4196], ["Al", 0.9625, 0.3294, 0.3086], ["O", 0.1516, 0.8138, 0.6854], ["O", 0.4502, 0.7537, 0.4413], ["O", 0.0489, 0.2529, 0.6182], ["O", 0.529, 0.1448, 0.8024], ["O", 0.8885, 0.0661, 0.485], ["Zr", 0.0717, 0.6716, 0.0202], ["Zr", 0.9126, 0.381, 0.6402], ["O", 0.1279, 0.5918, 0.3922], ["N", 0.8229, 0.3598, 0.2277], ["Zr", 0.2498, 0.9783, 0.6258], ["O", 0.4538, 0.5599, 0.0232], ["O", 0.5799, 0.435, 0.3222]]}, "structure_after_r2scan": {"lattice_angstrom": [[11.374, -0.068, -0.099], [-0.068, 11.118, -0.152], [-0.099, -0.152, 10.975]], "sites_fractional": [["O", 0.2938, 0.5998, 0.7301], ["Zr", 0.0601, 0.7601, 0.3507], ["O", 0.2201, 0.7529, 0.9364], ["N", 0.2691, 0.3775, 0.6744], ["O", 0.9748, 0.3243, 0.0117], ["Zr", 0.7589, 0.8872, 0.7313], ["Zr", 0.3713, 0.2537, 0.7672], ["Zr", 0.5024, 0.8144, 0.5935], ["Zr", 0.3811, 0.2186, 0.125], ["O", 0.7545, 0.2655, 0.0132], ["Zr", 0.5289, 0.5818, 0.4013], ["O", 0.0311, 0.9415, 0.2934], ["N", 0.5186, 0.3959, 0.7555], ["O", 0.4435, 0.8281, 0.9562], ["O", 0.3684, 0.841, 0.7206], ["O", 0.4074, 0.8542, 0.2221], ["Al", 0.3961, 0.4971, 0.6484], ["O", 0.9258, 0.0573, 0.0797], ["O", 0.7802, 0.0215, 0.8881], ["O", 0.1815, 0.2058, 0.1113], ["Al", 0.3496, 0.5386, 0.1272], ["Al", 0.5889, 0.7676, 0.9193], ["Zr", 0.9907, 0.7234, 0.6756], ["O", 0.1592, 0.9712, 0.0538], ["O", 0.8034, 0.7002, 0.6926], ["O", 0.2975, 0.1437, 0.2937], ["O", 0.1884, 0.774, 0.1939], ["Zr", 0.7364, 0.3955, 0.402], ["N", 0.2845, 0.2779, 0.9284], ["O", 0.9372, 0.5547, 0.0445], ["Zr", 0.4339, 0.1217, 0.4236], ["Al", 0.1737, 0.4925, 0.7427], ["O", 0.1282, 0.4877, 0.8918], ["O", 0.0948, 0.3842, 0.2377], ["O", 0.9075, 0.6881, 0.2871], ["Zr", 0.885, 0.1774, 0.9318], ["N", 0.7064, 0.5776, 0.4768], ["Al", 0.8486, 0.4106, 0.0744], ["N", 0.7271, 0.3717, 0.5949], ["O", 0.5709, 0.1743, 0.5377], ["Al", 0.1953, 0.2698, 0.5679], ["O", 0.6775, 0.0373, 0.1375], ["O", 0.4175, 0.9681, 0.5434], ["O", 0.6742, 0.8499, 0.5535], ["Zr", 0.2449, 0.4793, 0.3505], ["Zr", 0.7083, 0.0477, 0.4572], ["Al", 0.3201, 0.7687, 0.3282], ["Al", 0.1682, 0.2319, 0.2748], ["N", 0.8499, 0.2339, 0.7499], ["O", 0.3802, 0.4879, 0.48], ["O", 0.9317, 0.9122, 0.7078], ["Zr", 0.3043, 0.8658, 0.071], ["O", 0.3236, 0.3907, 0.1848], ["Zr", 0.4431, 0.9874, 0.847], ["Zr", 0.6701, 0.22, 0.1752], ["O", 0.6434, 0.8121, 0.0695], ["O", 0.5057, 0.1902, 0.2535], ["O", 0.922, 0.3876, 0.4556], ["O", 0.6222, 0.7117, 0.3016], ["O", 0.8264, 0.4908, 0.7759], ["O", 0.6253, 0.6216, 0.8548], ["O", 0.0973, 0.0371, 0.5415], ["O", 0.9582, 0.8225, 0.0751], ["Zr", 0.1927, 0.1084, 0.9315], ["Al", 0.0141, 0.0538, 0.4042], ["O", 0.5814, 0.8668, 0.7835], ["N", 0.2889, 0.0564, 0.7829], ["O", 0.0371, 0.1111, 0.8428], ["O", 0.1968, 0.5548, 0.1023], ["O", 0.9523, 0.7726, 0.4998], ["Zr", 0.8208, 0.6183, 0.9044], ["O", 0.2237, 0.8489, 0.4324], ["Al", 0.2629, 0.7449, 0.7823], ["Zr", 0.7851, 0.7336, 0.4034], ["O", 0.5503, 0.9964, 0.3695], ["O", 0.7678, 0.7968, 0.8998], ["Zr", 0.9507, 0.0929, 0.6647], ["O", 0.5296, 0.3028, 0.0535], ["O", 0.3737, 0.0457, 0.021], ["O", 0.7204, 0.1976, 0.3578], ["O", 0.7547, 0.9043, 0.3311], ["Zr", 0.6617, 0.23, 0.6949], ["O", 0.3675, 0.6127, 0.2699], ["O", 0.0273, 0.1843, 0.3214], ["Zr", 0.1453, 0.3826, 0.0373], ["O", 0.9865, 0.694, 0.861], ["Zr", 0.6786, 0.5439, 0.6637], ["O", 0.0425, 0.537, 0.6609], ["O", 0.7376, 0.0566, 0.6486], ["O", 0.5138, 0.6173, 0.6173], ["O", 0.7278, 0.4947, 0.0118], ["O", 0.3063, 0.1575, 0.5667], ["Zr", 0.564, 0.4498, 0.9447], ["Zr", 0.7953, 0.9255, 0.0383], ["Zr", 0.5934, 0.8763, 0.2352], ["Al", 0.03, 0.9543, 0.1342], ["O", 0.2017, 0.3182, 0.4194], ["Al", 0.9621, 0.3325, 0.309], ["O", 0.1509, 0.8071, 0.6885], ["O", 0.4336, 0.7461, 0.4417], ["O", 0.0502, 0.2552, 0.624], ["O", 0.5262, 0.1403, 0.7987], ["O", 0.8864, 0.0699, 0.4845], ["Zr", 0.0734, 0.6732, 0.0234], ["Zr", 0.9153, 0.3824, 0.6456], ["O", 0.151, 0.6147, 0.3961], ["N", 0.8224, 0.361, 0.2294], ["Zr", 0.2478, 0.957, 0.5986], ["O", 0.4486, 0.5564, 0.0157], ["O", 0.5809, 0.4298, 0.3192]]}, "run_times": ["r²SCAN and HSE06 on the channel's crystal in our DFT code (4 atoms): 11 s on 16 vCPUs (Intel Xeon).", "melt, quench and vibrations of the glass with PET-MAD, 6 runs (110 atoms): 2,106 to 2,464 s each on 4 vCPUs (AMD EPYC).", "r²SCAN relaxation of the glass in our DFT code, 6 runs (110 atoms): 130 to 495 s each on 16 vCPUs (AMD EPYC, Intel Xeon).", "levels of the glass in our DFT code, once with HSE06 and twice with dielectric-dependent PBE0, 6 runs (110 atoms): 239 to 663 s each on 16 vCPUs (AMD EPYC, Intel Xeon).", "melt and quench of the insulator on the channel with PET-MAD, 10 runs (287 atoms): 683 to 1,564 s each on 16 vCPUs (AMD EPYC, Intel Xeon).", "r²SCAN relaxation of the stack in our DFT code, 10 runs (377 atoms): 298 to 596 s each on 16 vCPUs (AMD EPYC, Intel Xeon)."]}